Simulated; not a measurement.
{"material": "amorphous Si₀.₈Al₀.₂O₁.₆₃N₀.₁₈ on GaN", "family": "amorphous insulators on GaN and silicon carbide", "design": {"channel": "GaN", "host": "Si", "guest": "Al", "share": 0.2, "nitrogen": 0.1}, "what": "one cell of amorphous Si₀.₈Al₀.₂O₁.₆₃N₀.₁₈", "formula": "Al8N8O68Si34", "method": "Quenched from the melt with the learned potential PET-MAD, which also gave the vibrations, and relaxed with its cell in r²SCAN (our DFT code). The gap with vibrations is from one snapshot, so its difference from the gap at rest is noisy. A gap is at Γ. It passes over one filled level for every 20 anions, and up to as many empty ones that are spread over fewer than ten atoms. The optical permittivity is from r²SCAN in VASP.", "check_against_measurements": {"summary": "Barriers for holes were compared with 18 photoemission values from three groups, mostly of simple oxides on GaN. A change of insulator within one group's values was 0.63 eV off, against 1.03 eV for predicting no change, but among the metal oxides alone it was hardly better than predicting no change. Barriers for electrons failed the same check (1.6 eV off, no better than no change), and oxynitrides, the interface's own dipole and the other properties are unchecked.", "properties": {"barrier for holes": {"bar": "missed, with an error in a change of 0.63 eV, where 0.5 was allowed and predicting no change gives 1.03", "least_change_taken_as_resolved": "0.65 eV"}}, "failed": {"barrier for electrons": "an error in a change of 1.63 eV, against a bar of 0.50 and 1.60 for predicting no change"}}, "known_limit": "Against 12 measured cases on GaN and SiC, ten of this method's conduction edges were within about 0.8 eV, as often high as low. MgO's was about 3 eV too low, and that of an oxide of Al and Ti 1.5 eV too high. So a change in the barrier for electrons between insulators was no better than predicting none.", "caveats": ["By our own rule, a cell is partly crystallised if its cations' strongest Bragg peak is over half a perfect crystal's. Glassy ones have 0.15 to 0.4 of it, and some lie between.", "The hybrid's gaps of these glasses can miss those of real films by about 2 eV either way. Silica's is 9.9 eV against a measured 8.9 (Afanas'ev and Stesmans, 2000), and MgO's barriers on GaN are 2.3 eV for holes and 0.1 for electrons, against a measured 1.2 and 2.8 (Supardan and colleagues, 2019)."], "quench_ps": 13.8, "partly_crystallised": false, "density_g_cm3": 2.451, "optical_permittivity_zz": 2.386, "gap_ev": {"r2scan": 4.959, "hse06": 5.979, "dielectric_dependent_pbe0": 8.39, "dielectric_dependent_pbe0_with_vibrations": 8.268}, "cations": {"Al": {"anions_around": 4.0, "median_bond_angstrom": 1.768}, "Si": {"anions_around": 4.0, "median_bond_angstrom": 1.632}}, "largest_force_left_ev_angstrom": 0.037, "structure_from_learned_potential": {"lattice_angstrom": [[11.738, 0.0, 0.0], [0.0, 11.738, 0.0], [0.0, 0.0, 11.738]], "sites_fractional": [["O", 0.0035, 0.5981, 0.342], ["Si", 0.0258, 0.4569, 0.3829], ["O", 0.5766, 0.5047, 0.5701], ["O", 0.4838, 0.9074, 0.189], ["O", 0.4758, 0.1287, 0.9101], ["N", 0.1972, 0.2747, 0.1261], ["Si", 0.3969, 0.2489, 0.6122], ["Al", 0.8426, 0.0493, 0.3675], ["Si", 0.4114, 0.1395, 0.3587], ["O", 0.4003, 0.4746, 0.7361], ["O", 0.0108, 0.6226, 0.8869], ["Si", 0.7213, 0.504, 0.0108], ["Si", 0.5363, 0.6608, 0.9139], ["O", 0.2764, 0.8795, 0.1418], ["Si", 0.8919, 0.5738, 0.8352], ["Si", 0.4629, 0.1603, 0.0433], ["Al", 0.7056, 0.1631, 0.972], ["Si", 0.8196, 0.9605, 0.0334], ["Si", 0.6237, 0.996, 0.4072], ["O", 0.3382, 0.7951, 0.4646], ["O", 0.1632, 0.6965, 0.0424], ["O", 0.602, 0.7099, 0.204], ["Si", 0.4407, 0.4905, 0.6045], ["O", 0.9156, 0.9553, 0.9358], ["Al", 0.5479, 0.3737, 0.1152], ["O", 0.1571, 0.18, 0.4656], ["O", 0.518, 0.51, 0.1806], ["Si", 0.9299, 0.54, 0.5979], ["Si", 0.8652, 0.1871, 0.1525], ["O", 0.9203, 0.2374, 0.4662], ["O", 0.9911, 0.0487, 0.4017], ["O", 0.0645, 0.1212, 0.0028], ["Si", 0.8271, 0.3075, 0.3858], ["O", 0.7394, 0.5283, 0.1495], ["Si", 0.089, 0.9926, 0.684], ["Si", 0.0235, 0.1492, 0.4923], ["O", 0.5352, 0.9529, 0.5024], ["O", 0.4958, 0.2305, 0.7008], ["O", 0.9117, 0.4892, 0.7255], ["O", 0.8829, 0.9193, 0.2987], ["Si", 0.6335, 0.1925, 0.2455], ["Si", 0.5398, 0.9162, 0.6375], ["N", 0.2176, 0.9825, 0.5891], ["O", 0.4027, 0.5892, 0.3435], ["O", 0.8084, 0.7102, 0.2953], ["N", 0.119, 0.0, 0.8164], ["N", 0.0899, 0.8065, 0.2403], ["O", 0.0493, 0.7917, 0.4536], ["O", 0.7111, 0.0157, 0.9747], ["Si", 0.229, 0.3912, 0.0499], ["O", 0.273, 0.2088, 0.6582], ["O", 0.6396, 0.3947, 0.003], ["O", 0.4365, 0.2905, 0.0707], ["O", 0.6054, 0.3237, 0.2424], ["O", 0.3818, 0.1441, 0.5036], ["O", 0.8113, 0.6761, 0.7897], ["N", 0.8928, 0.423, 0.333], ["O", 0.021, 0.4646, 0.5226], ["Si", 0.2436, 0.1181, 0.5556], ["Si", 0.0514, 0.996, 0.9374], ["O", 0.3759, 0.6804, 0.143], ["O", 0.3017, 0.392, 0.9315], ["Si", 0.3277, 0.659, 0.4382], ["O", 0.0934, 0.9025, 0.0302], ["O", 0.3407, 0.0292, 0.3152], ["Al", 0.0363, 0.9517, 0.28], ["O", 0.6682, 0.1971, 0.8346], ["O", 0.7376, 0.0437, 0.4677], ["O", 0.4065, 0.3676, 0.5469], ["O", 0.717, 0.3495, 0.463], ["O", 0.3021, 0.4583, 0.1716], ["O", 0.5072, 0.7774, 0.9765], ["O", 0.6728, 0.9042, 0.3141], ["O", 0.6531, 0.6156, 0.9718], ["O", 0.9943, 0.6603, 0.6225], ["Si", 0.6374, 0.5824, 0.2256], ["Si", 0.7781, 0.8349, 0.2507], ["Si", 0.0995, 0.1667, 0.1277], ["Si", 0.0889, 0.7129, 0.3475], ["N", 0.7843, 0.1898, 0.2842], ["O", 0.1403, 0.3986, 0.3418], ["Al", 0.2468, 0.3335, 0.2629], ["Si", 0.061, 0.7736, 0.5913], ["O", 0.439, 0.5636, 0.9352], ["Al", 0.8424, 0.5802, 0.357], ["O", 0.4117, 0.8648, 0.6598], ["Si", 0.3422, 0.5042, 0.8589], ["O", 0.8694, 0.0503, 0.1322], ["N", 0.8078, 0.5617, 0.5197], ["O", 0.2018, 0.6425, 0.3855], ["Al", 0.6875, 0.7223, 0.7321], ["Si", 0.3649, 0.971, 0.1884], ["O", 0.3616, 0.2589, 0.3179], ["Si", 0.6881, 0.4856, 0.4883], ["O", 0.196, 0.7656, 0.628], ["N", 0.5552, 0.113, 0.3393], ["O", 0.5984, 0.1518, 0.1063], ["O", 0.988, 0.2336, 0.185], ["O", 0.0278, 0.1065, 0.6222], ["O", 0.1264, 0.4807, 0.0248], ["O", 0.1173, 0.0583, 0.2126], ["Si", 0.1579, 0.8164, 0.111], ["O", 0.6686, 0.5433, 0.3569], ["O", 0.786, 0.8499, 0.1125], ["O", 0.6491, 0.835, 0.6507], ["Si", 0.3883, 0.5655, 0.2077], ["O", 0.0067, 0.8864, 0.6445], ["Si", 0.1302, 0.5997, 0.9506], ["Al", 0.4923, 0.7766, 0.1237], ["O", 0.8038, 0.2435, 0.0468], ["O", 0.8362, 0.4978, 0.9371], ["O", 0.5612, 0.6685, 0.7795], ["Si", 0.5521, 0.1413, 0.7929], ["O", 0.364, 0.5916, 0.5533], ["O", 0.2293, 0.5845, 0.853], ["O", 0.5548, 0.0228, 0.7235], ["O", 0.3717, 0.0795, 0.1022], ["Si", 0.295, 0.8552, 0.5859]]}, "structure_after_r2scan": {"lattice_angstrom": [[11.841, 0.025, 0.062], [0.025, 11.745, -0.102], [0.062, -0.102, 11.551]], "sites_fractional": [["O", 0.0031, 0.5996, 0.3386], ["Si", 0.0249, 0.4589, 0.3804], ["O", 0.5755, 0.5061, 0.5714], ["O", 0.4803, 0.9058, 0.1921], ["O", 0.4775, 0.125, 0.9072], ["N", 0.1958, 0.2753, 0.125], ["Si", 0.3963, 0.2501, 0.6126], ["Al", 0.8414, 0.048, 0.3679], ["Si", 0.4112, 0.1394, 0.3569], ["O", 0.4009, 0.4701, 0.7362], ["O", 0.0112, 0.6246, 0.887], ["Si", 0.7214, 0.5037, 0.0107], ["Si", 0.536, 0.6574, 0.9131], ["O", 0.2766, 0.8844, 0.1303], ["Si", 0.8918, 0.5773, 0.837], ["Si", 0.465, 0.1608, 0.0417], ["Al", 0.7066, 0.1578, 0.9703], ["Si", 0.8246, 0.9583, 0.0305], ["Si", 0.6231, 0.9961, 0.4022], ["O", 0.3346, 0.7935, 0.4634], ["O", 0.1651, 0.6991, 0.0389], ["O", 0.5971, 0.709, 0.2079], ["Si", 0.4408, 0.4899, 0.6037], ["O", 0.9182, 0.9589, 0.9287], ["Al", 0.5509, 0.3723, 0.1134], ["O", 0.1548, 0.1818, 0.4677], ["O", 0.5172, 0.509, 0.1797], ["Si", 0.9283, 0.5446, 0.5991], ["Si", 0.8658, 0.1854, 0.1525], ["O", 0.9205, 0.2415, 0.471], ["O", 0.9882, 0.0505, 0.4056], ["O", 0.0628, 0.1211, 0.004], ["Si", 0.829, 0.3095, 0.388], ["O", 0.7372, 0.5282, 0.1516], ["Si", 0.0902, 0.9951, 0.6869], ["Si", 0.0221, 0.1523, 0.497], ["O", 0.5348, 0.9455, 0.4941], ["O", 0.4955, 0.2282, 0.6992], ["O", 0.9107, 0.4904, 0.7261], ["O", 0.8882, 0.9168, 0.2999], ["Si", 0.6345, 0.1942, 0.2465], ["Si", 0.5383, 0.911, 0.6314], ["N", 0.2163, 0.9852, 0.5878], ["O", 0.4003, 0.5851, 0.3455], ["O", 0.8072, 0.7105, 0.2945], ["N", 0.1282, 0.9972, 0.8192], ["N", 0.0975, 0.8083, 0.244], ["O", 0.0485, 0.7912, 0.4572], ["O", 0.7139, 0.0109, 0.9766], ["Si", 0.2261, 0.3922, 0.05], ["O", 0.2723, 0.214, 0.6599], ["O", 0.6439, 0.3926, 0.0005], ["O", 0.4393, 0.2917, 0.0681], ["O", 0.6059, 0.3252, 0.2435], ["O", 0.3802, 0.1439, 0.5034], ["O", 0.8088, 0.6774, 0.7924], ["N", 0.8931, 0.4241, 0.3326], ["O", 0.0197, 0.4697, 0.522], ["Si", 0.2423, 0.1209, 0.5565], ["Si", 0.0533, 0.9954, 0.9377], ["O", 0.3736, 0.6801, 0.1463], ["O", 0.3006, 0.3913, 0.931], ["Si", 0.3247, 0.6567, 0.4408], ["O", 0.0839, 0.9029, 0.0367], ["O", 0.3384, 0.0298, 0.3157], ["Al", 0.0394, 0.9532, 0.2826], ["O", 0.6694, 0.1902, 0.8315], ["O", 0.7342, 0.0431, 0.4675], ["O", 0.4093, 0.3662, 0.5439], ["O", 0.7188, 0.3526, 0.4659], ["O", 0.3012, 0.4577, 0.171], ["O", 0.5065, 0.7751, 0.9767], ["O", 0.6788, 0.9107, 0.3023], ["O", 0.6503, 0.6129, 0.9731], ["O", 0.9923, 0.664, 0.6286], ["Si", 0.6339, 0.5825, 0.2279], ["Si", 0.7853, 0.835, 0.2473], ["Si", 0.0988, 0.1681, 0.1297], ["Si", 0.0903, 0.7124, 0.349], ["N", 0.7841, 0.1908, 0.2861], ["O", 0.1397, 0.3992, 0.3417], ["Al", 0.2475, 0.3331, 0.2637], ["Si", 0.0598, 0.7759, 0.5966], ["O", 0.438, 0.5624, 0.9364], ["Al", 0.8419, 0.5812, 0.3554], ["O", 0.4097, 0.8656, 0.6582], ["Si", 0.3418, 0.503, 0.8596], ["O", 0.8709, 0.048, 0.1336], ["N", 0.8064, 0.5663, 0.5224], ["O", 0.1996, 0.6388, 0.3889], ["Al", 0.687, 0.7167, 0.727], ["Si", 0.364, 0.9717, 0.1863], ["O", 0.3619, 0.2585, 0.3166], ["Si", 0.6888, 0.4886, 0.491], ["O", 0.1938, 0.7693, 0.6319], ["N", 0.5544, 0.1138, 0.3382], ["O", 0.5996, 0.1534, 0.1038], ["O", 0.9861, 0.2338, 0.1872], ["O", 0.0285, 0.1098, 0.6284], ["O", 0.1256, 0.4832, 0.0255], ["O", 0.1178, 0.0621, 0.2165], ["Si", 0.1587, 0.8187, 0.1098], ["O", 0.6681, 0.5452, 0.3594], ["O", 0.7976, 0.8446, 0.1069], ["O", 0.6442, 0.8264, 0.6444], ["Si", 0.3879, 0.5638, 0.2072], ["O", 0.0059, 0.8908, 0.649], ["Si", 0.1299, 0.6, 0.9488], ["Al", 0.4897, 0.7743, 0.126], ["O", 0.8051, 0.2381, 0.0448], ["O", 0.8385, 0.502, 0.9406], ["O", 0.5631, 0.6611, 0.7768], ["Si", 0.5533, 0.138, 0.7882], ["O", 0.3623, 0.5913, 0.5571], ["O", 0.2298, 0.5826, 0.8507], ["O", 0.5568, 0.0201, 0.7159], ["O", 0.3761, 0.0814, 0.1037], ["Si", 0.2922, 0.857, 0.5869]]}, "run_times": ["r²SCAN and HSE06 on the channel's crystal in our DFT code (4 atoms): 11 s on 16 vCPUs (Intel Xeon).", "melt, quench and vibrations of the glass with PET-MAD, 6 runs (118 atoms): 1,769 to 3,896 s each on 4 vCPUs (AMD EPYC).", "r²SCAN relaxation of the glass in our DFT code, 6 runs (118 atoms): 90 to 330 s each on 16 vCPUs (AMD EPYC, Intel Xeon).", "levels of the glass in our DFT code, once with HSE06 and twice with dielectric-dependent PBE0, 6 runs (118 atoms): 316 to 517 s each on 16 vCPUs (AMD EPYC, Intel Xeon).", "melt and quench of the insulator on the channel with PET-MAD, 10 runs (303 atoms): 811 to 2,519 s each on 16 vCPUs (AMD EPYC, Intel Xeon).", "r²SCAN relaxation of the stack in our DFT code, 10 runs (393 atoms): 406 to 1,847 s each on 16 vCPUs (AMD EPYC, Intel Xeon)."]}